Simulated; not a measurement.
{"formula": "Ba2SrSnSe4", "space_group": "P2/m", "property": "effective masses", "method": {"name": "r²SCAN+rVV10 without spin–orbit coupling or phonons, as the bare bands' conductivity masses, averaged over each edge's carriers at 300 K", "program": "The DFT code and BoltzTraP2 26.3.1", "known_error": "In our tests against HSE06 with spin–orbit coupling, r²SCAN's mean masses were 8% off for the electrons of 12 semiconductors and 13% off for the holes of nine, which were mostly too light."}, "notes": ["A carrier's mass is the harmonic mean over directions.", "The distance to the next band is the least at one k-point, among the states within 0.1 eV of the edge.", "Spin–orbit coupling on its heavy atoms can change the masses markedly.", "Coordinates of k are in the reciprocal axes of the conventional cell.", "The remaining notes are on the crystal's structure and ground state.", "The gap in r²SCAN+rVV10 is typically 20 to 30% too narrow, by our tests."], "values": {"electron_mass_mₑ": 0.47, "electron_masses_by_direction_mₑ": {"along b": 0.43, "at 4° from [101]": 0.46, "at 5° from [10−1]": 0.52}, "electron_density_of_states_mass_mₑ": 0.86, "effective_density_of_conduction_states_at_300_K_per_cm3": 2e+19, "conduction_bottom_at": "zone-boundary point k = (0.5, 0.5, −0.5)", "distance_to_the_next_conduction_band_eV": 0.04, "hole_mass_mₑ": 0.83, "hole_masses_by_direction_mₑ": {"normal to the ab plane": 0.61, "along b": 0.9, "along a": 1.1}, "hole_density_of_states_mass_mₑ": 1.4, "effective_density_of_valence_states_at_300_K_per_cm3": 4.4e+19, "valence_top_at": "zone-boundary point k = (0, 0, 0.5)", "distance_to_the_next_valence_band_eV": 0.86}, "structure": {"cell": {"a": 7.795, "b": 4.507, "c": 7.82, "beta": 109.43}, "sites": [["Ba", "1a", 0, 0, 0], ["Ba", "1f", 0, 0.5, 0.5], ["Sr", "1e", 0.5, 0.5, 0], ["Sn", "1g", 0.5, 0, 0.5], ["Se", "2m", 0.266, 0, 0.7531], ["Se", "2n", 0.2672, 0.5, 0.2577]], "relaxed_in": "r²SCAN+rVV10", "starting_structure": "a calculated one from the Alexandria database"}, "ground_state": {"method": "r²SCAN+rVV10", "program": "dft", "energy_above_hull_meV_per_atom": 61, "magnetic_order": "none"}, "run_times": {"this_property": ["r²SCAN+rVV10 single point with band energies, 5 runs (8 atoms, 32 k-points): from 8 s (bands at 72 k-points) to 19 s (bands at 320 k-points) on 16 vCPUs (AMD EPYC), summing to 67 s.", "r²SCAN+rVV10 single point with band energies (8 atoms, 32 k-points, bands at 59 k-points): 16 s on 4 vCPUs (AMD EPYC).", "BoltzTraP2, band interpolation and Boltzmann transport (8 atoms, 3 bands, 636 irreducible k-points): 37 s on 4 vCPUs (AMD EPYC).", "Together these used 21 vCPU-minutes."]}}